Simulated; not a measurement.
{"formula": "PbSbSe2F", "space_group": "P4/nmm", "property": "refractive index and optical absorption", "method": {"name": "r²SCAN with spin–orbit coupling, by independent particles, with the shift that would give HSE06's gap without the coupling, and without excitons, local fields or phonons", "program": "dft"}, "notes": ["Optical spectrum by independent particles, in the DFT code with r²SCAN and spin–orbit coupling, on the structure that r²SCAN+rVV10 relaxed, without excitons, local fields or phonons. Each transition is smeared by 0.1 eV, which limits how well an onset is placed.", "The remaining notes are on the crystal's structure and ground state.", "The ground state's two gaps alone don't show whether spin–orbit coupling has inverted the bands.", "Without spin–orbit coupling, the gap in r²SCAN+rVV10 of a compound of Pb, Bi or Po can be far wider than the real one, as it is in PbTe and Bi₂Te₃.", "With spin–orbit coupling a gap in r²SCAN+rVV10 is usually too narrow, unless the bands are inverted, so it needn't be nearer the real one than the gap without."], "caution": "Some of these results are doubtful; see the notes after them.", "values": {"refractive_index_at_589_nm": null, "onset_of_direct_absorption_at_1_per_μm_eV": null}, "structure": {"origin_choice": 2, "cell": {"a": 4.083, "c": 14.238}, "sites": [["Pb", "2c", 0.25, 0.25, 0.1066], ["Sb", "2c", 0.25, 0.25, 0.6307], ["Se", "2c", 0.25, 0.25, 0.3891], ["Se", "2c", 0.25, 0.25, 0.8086], ["F", "2a", 0.75, 0.25, 0]], "relaxed_in": "r²SCAN+rVV10", "starting_structure": "a calculated one from the Alexandria database"}, "ground_state": {"method": "r²SCAN+rVV10", "program": "dft", "energy_above_hull_meV_per_atom": 6, "magnetic_order": "none"}, "notes_on_the_results": {"notes": ["Since the unshifted direct gap with the coupling is so narrow, none of the figures in these notes is given as a value.", "Every transition is moved up by 0.11 eV, which without the coupling would make the least direct gap 0.38 eV, as in HSE06. The coupling narrows r²SCAN's least direct gap by 0.15 eV, to 0.12 eV, which the shift makes 0.23 eV. It narrows r²SCAN's band gap by 0.15 eV, and the same change turns the 0.38 eV in HSE06 into 0.23 eV.", "Averaged over polarisations, absorption reaches 1 per μm (10⁴ cm⁻¹) at 0.23 eV, which is at the band gap of 0.23 eV, and 10 per μm at 0.31 eV. At 589 nm (2.10 eV) it is 58 per μm.", "Some polarisation reaches 1 per μm at 0.23 eV, and at 1.17 eV all of them do, a spread of 0.94 eV. By axis, it is first reached at 0.23 eV across c and 1.17 eV along c.", "Up to 7 eV, the mean ε₂, smoothed by 0.1 eV, has peaks of 46 at 1.3 eV and 12 at 2.8 eV.", "With the ions held, the mean permittivity is 50.35 in the static limit, for a long-wave index of 7.10 and a birefringence of 5.245. At 589 nm the mean refractive index is 2.21 (2.16 across c and 3.18 along c), with a birefringence of 1.027. That photon's energy lies above the direct gap, so the index there is the real part of a complex one, and can change fast with the wavelength. The mean index doesn't rise from 656 nm to 486, where it is 2.88 and 2.78, so it has no Abbe number.", "Sunlight (AM1.5G) offers 69.0 mA/cm² above the band gap of 0.23 eV, of which a film 500 nm thick on a mirror, with no reflection at its front, absorbs 68.9. With only the radiative loss of a perfect absorber with that gap, the film's efficiency would be 2.2%.", "Without the coupling, by the same functional and shift, absorption would reach 1 per μm at 0.38 eV, which is at its band gap of 0.38 eV; the spread between polarisations would be 0.89 eV; at 589 nm the absorption would be 63 per μm and the index 2.31; the film's efficiency would be 8.7%.", "Local fields would lower the index and the absorption most for light polarised perpendicular to its layers. With the coupling the unshifted direct gap is under 0.15 eV. In this sum one k-point at so narrow a gap stands for its whole cell of the mesh, or is missed, so the absorption near the edge and the permittivity can be out several times over."], "on_the_method": {"known_error": "Our tests don't cover a spectrum that fails its checks."}}, "run_times": {"this_property": ["r²SCAN single point, 2 runs (10 atoms): 6 s (36 k-points) and 13 s (243 k-points) on 4 vCPUs (Intel Xeon).", "r²SCAN single point with band energies, 4 runs (10 atoms, 128 k-points): from 18 s (bands at 44 k-points) to 21 s (bands at 80 k-points) on 4 vCPUs (Intel Xeon), summing to 78 s.", "HSE06 single point with band energies, 4 runs (10 atoms, 98 k-points): from 18 s to 43 s (both of those: bands at 12 k-points) on 16 vCPUs, summing to 2.2 min.", "r²SCAN+SOC single point with band energies (10 atoms, 64 k-points, with a search for the band edges over many further k-points): 7 s on 16 vCPUs (AMD EPYC).", "r²SCAN+SOC ground state and band symmetries (10 atoms, 72 k-points): 72 s on 16 vCPUs (Intel Xeon).", "r²SCAN+SOC single point with independent-particle optics (10 atoms, 200 k-points, 5,400-point k-mesh for the optics, 226 bands): 12 min on 16 vCPUs (Intel Xeon).", "r²SCAN single point with independent-particle optics (10 atoms, 200 k-points, 5,400-point k-mesh for the optics, 113 bands): 37 s on 16 vCPUs (AMD EPYC).", "r²SCAN single point with independent-particle optics (10 atoms, 144 k-points, 113 bands, k·p interpolation between the k-points): 97 s on 4 vCPUs (Intel Xeon).", "Together these used 4.6 vCPU-hours."]}}